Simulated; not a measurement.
{"formula": "LiCo(CO3)2·4H2O", "space_group": "Cc", "property": "electric field gradients and quadrupole couplings", "method": {"name": "r²SCAN+U+rVV10 (U = 2.3 eV on Co)", "program": "dft", "known_error": "In our tests on 74 crystals, none a known magnet or with a U, 83 quadrupole couplings lay typically 10% from the measured ones, but small ones can be far off, and in four salts with nearly degenerate d orbitals Fe's Mössbauer splittings were mostly 1.6 to 3 times too large."}, "notes": ["The gradients are for atoms at rest. Vzz is the tensor's principal value of largest size. A coupling is the size of eQVzz/h, for the isotope's tabulated quadrupole moment Q (Stone, IAEA, INDC(NDS)-0833, 2021). A site's number counts its element's sites in the structure's order.", "Our tests had no ²H. Where water or a CH₃, NH₃ or NH₄ group turns, a measured coupling is an average, and can be far smaller.", "The remaining notes are on the crystal's structure and ground state.", "In a compound of low-spin Fe, Co or Ni without moments, the gap in r²SCAN+U+rVV10 can be too wide as well as too narrow."], "caution": "Some of these results are doubtful; see the notes after them.", "values": {"sites": {"Li": {"Vzz_1e21_V_per_m2": 0.044, "asymmetry": 0.81, "isotope": "7Li", "quadrupole_coupling_size_MHz": 0.042, "highest_NQR_line_MHz": 0.023}, "Co": {"Vzz_1e21_V_per_m2": 1.2, "asymmetry": 0.65, "Vzz_axis": "at 30° to its shortest bond (to O)", "isotope": "59Co", "quadrupole_coupling_size_MHz": 12.2, "highest_NQR_line_MHz": 2.49}, "H1": {"Vzz_1e21_V_per_m2": 3.45, "asymmetry": 0.1, "isotope": "2H", "quadrupole_coupling_size_MHz": 0.238, "highest_NQR_line_MHz": 0.185}, "H2": {"Vzz_1e21_V_per_m2": 3.73, "asymmetry": 0.13, "isotope": "2H", "quadrupole_coupling_size_MHz": 0.258, "highest_NQR_line_MHz": 0.202}, "H3": {"Vzz_1e21_V_per_m2": 3.64, "asymmetry": 0.11, "isotope": "2H", "quadrupole_coupling_size_MHz": 0.252, "highest_NQR_line_MHz": 0.196}, "H4": {"Vzz_1e21_V_per_m2": 3.58, "asymmetry": 0.1, "isotope": "2H", "quadrupole_coupling_size_MHz": 0.247, "highest_NQR_line_MHz": 0.192}, "H5": {"Vzz_1e21_V_per_m2": 3.15, "asymmetry": 0.12, "isotope": "2H", "quadrupole_coupling_size_MHz": 0.218, "highest_NQR_line_MHz": 0.17}, "H6": {"Vzz_1e21_V_per_m2": 3.14, "asymmetry": 0.11, "isotope": "2H", "quadrupole_coupling_size_MHz": 0.217, "highest_NQR_line_MHz": 0.169}, "H7": {"Vzz_1e21_V_per_m2": 3.86, "asymmetry": 0.12, "isotope": "2H", "quadrupole_coupling_size_MHz": 0.267, "highest_NQR_line_MHz": 0.208}, "H8": {"Vzz_1e21_V_per_m2": 3.35, "asymmetry": 0.11, "isotope": "2H", "quadrupole_coupling_size_MHz": 0.231, "highest_NQR_line_MHz": 0.18}, "C1": {"Vzz_1e21_V_per_m2": 2.45, "asymmetry": 0.08}, "C2": {"Vzz_1e21_V_per_m2": 2.45, "asymmetry": 0.06}, "O1": {"Vzz_1e21_V_per_m2": -14.2, "asymmetry": 0.79, "isotope": "17O", "quadrupole_coupling_size_MHz": 8.79, "highest_NQR_line_MHz": 2.41}, "O2": {"Vzz_1e21_V_per_m2": 11.8, "asymmetry": 0.19, "isotope": "17O", "quadrupole_coupling_size_MHz": 7.27, "highest_NQR_line_MHz": 2.17}, "O3": {"Vzz_1e21_V_per_m2": 10.0, "asymmetry": 0.37, "isotope": "17O", "quadrupole_coupling_size_MHz": 6.22, "highest_NQR_line_MHz": 1.82}, "O4": {"Vzz_1e21_V_per_m2": -11.9, "asymmetry": 0.93, "isotope": "17O", "quadrupole_coupling_size_MHz": 7.37, "highest_NQR_line_MHz": 1.97}, "O5": {"Vzz_1e21_V_per_m2": 9.7, "asymmetry": 0.28, "isotope": "17O", "quadrupole_coupling_size_MHz": 6.01, "highest_NQR_line_MHz": 1.78}, "O6": {"Vzz_1e21_V_per_m2": -12.4, "asymmetry": 0.88, "isotope": "17O", "quadrupole_coupling_size_MHz": 7.7, "highest_NQR_line_MHz": 2.08}, "O7": {"Vzz_1e21_V_per_m2": 9.46, "asymmetry": 0.34, "isotope": "17O", "quadrupole_coupling_size_MHz": 5.86, "highest_NQR_line_MHz": 1.72}, "O8": {"Vzz_1e21_V_per_m2": 9.98, "asymmetry": 0.56, "isotope": "17O", "quadrupole_coupling_size_MHz": 6.17, "highest_NQR_line_MHz": 1.76}, "O9": {"Vzz_1e21_V_per_m2": 11.7, "asymmetry": 0.2, "isotope": "17O", "quadrupole_coupling_size_MHz": 7.27, "highest_NQR_line_MHz": 2.16}, "O10": {"Vzz_1e21_V_per_m2": -12.5, "asymmetry": 0.84, "isotope": "17O", "quadrupole_coupling_size_MHz": 7.77, "highest_NQR_line_MHz": 2.11}}}, "structure": {"cell": {"a": 7.697, "b": 6.359, "c": 17.898, "beta": 85.31}, "sites": [["Li", "4a", -0.0361, 0.0242, -0.0077], ["Co", "4a", 0.1465, 0.3032, 0.7492], ["H", "4a", 0.0468, 0.4015, 0.997], ["H", "4a", 0.1139, 0.0568, 0.3694], ["H", "4a", 0.2436, 0.5047, 0.5915], ["H", "4a", 0.1365, -0.0392, 0.1036], ["H", "4a", 0.23, 0.2728, 0.0539], ["H", "4a", 0.267, 0.0673, 0.5301], ["H", "4a", 0.4203, 0.4136, 0.8636], ["H", "4a", 0.449, 0.1392, 0.4246], ["C", "4a", 0.3919, 0.4927, 0.7144], ["C", "4a", 0.4024, 0.0061, 0.2834], ["O", "4a", 0.01, 0.1109, 0.3978], ["O", "4a", 0.2631, 0.0922, 0.8031], ["O", "4a", 0.323, 0.3621, 0.6697], ["O", "4a", 0.1647, 0.0107, 0.0524], ["O", "4a", 0.3057, 0.5055, 0.7793], ["O", "4a", 0.2471, 0.4238, 0.0432], ["O", "4a", 0.4918, -0.0119, 0.2198], ["O", "4a", 0.4673, 0.1419, 0.3274], ["O", "4a", 0.5292, 0.4057, 0.1948], ["O", "4a", 0.4449, 0.1678, 0.4786]], "relaxed_in": "r²SCAN+U+rVV10 (U = 2.3 eV on Co)", "starting_structure": "a calculated one from the Alexandria database"}, "ground_state": {"method": "r²SCAN+U+rVV10", "program": "dft", "energy_above_hull_meV_per_atom": 29, "magnetic_order": "none"}, "notes_on_the_results": {"notes": ["By Löwdin's projections, Co's d orbitals hold 7.27 electrons, and dxy + dx²−y² − (dxz + dyz)/2 − dz² is +0.07, with z along the axis of Vzz. These counts move charge from anions to cations, so they compare only between sites with like neighbours, and to about 0.03 electron. A positive imbalance makes Vzz more positive, but uneven p orbitals, which aren't counted, often outweigh it.", "Where the asymmetry is near 1, Vzz's sign and axis say little.", "The remaining notes are on the crystal's structure and ground state.", "The crystal's relaxation moved far from the starting structure."]}, "run_times": {"this_property": ["r²SCAN+U+rVV10 single point with electric field gradients (44 atoms, 100 k-points): 72 s on 16 vCPUs (Intel Xeon).", "r²SCAN+U+rVV10 single point (44 atoms, 100 k-points): 63 s on 16 vCPUs (Intel Xeon).", "Together these used 36 vCPU-minutes."]}}